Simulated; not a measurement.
{"formula": "Ba6Zn6HfS14", "space_group": "I4/mcm", "property": "refractive index and optical absorption", "method": {"name": "r²SCAN by independent particles, moved to HSE06's gap, without excitons, local fields, phonons or spin–orbit coupling", "program": "dft", "known_error": "In our tests on 54 crystals with direct gaps over 1.2 eV, it missed the refractive index measured below the gap by 3% on average, while Abbe numbers were about a quarter too high, and absorption near the edge was often only half the measured."}, "notes": ["The onsets share the error of HSE06's gap. In our tests on 150 semiconductors to which it gave 1 to 4 eV, HSE06 missed the measured gap by 0.3 eV on average, and was up to about 1 eV too narrow in ionic ones.", "The remaining notes are on the crystal's structure and ground state.", "The gap in r²SCAN is typically 20 to 30% too narrow, by our tests.", "With spin–orbit coupling a gap in r²SCAN is usually too narrow, so it needn't be nearer the real one than the gap without."], "caution": "Some of these results are doubtful; see the notes after them.", "values": {"refractive_index_at_long_wavelengths": 2.3, "electronic_permittivity": 5.28, "refractive_index_at_589_nm": 2.41, "refractive_index_at_589_nm_by_polarisation": {"across c": 2.39, "along c": 2.46}, "birefringence_at_long_wavelengths": 0.059, "birefringence_at_589_nm": 0.073, "abbe_number": 15, "onset_of_direct_absorption_at_1_per_μm_eV": 3.13, "onset_above_band_gap_eV": 0.12, "onset_of_direct_absorption_at_10_per_μm_eV": 3.89, "direct_absorption_at_589_nm_per_μm": 0, "efficiency_of_an_ideal_solar_cell_0.5_μm_thick_by_direct_absorption_percent": 3.3}, "structure": {"cell": {"a": 16.4, "c": 9.85}, "sites": [["Ba", "8h", 0.2295, 0.7295, 0], ["Ba", "16j", 0.1975, 0, 0.25], ["Zn", "8h", 0.3827, 0.8827, 0], ["Zn", "16l", 0.0889, 0.5889, 0.1499], ["Hf", "4c", 0, 0, 0], ["S", "4a", 0, 0, 0.25], ["S", "4b", 0, 0.5, 0.25], ["S", "16k", 0.0155, 0.6721, 0], ["S", "16k", 0.1112, 0.1117, 0], ["S", "16l", 0.1678, 0.6678, 0.2916]], "relaxed_in": "r²SCAN", "starting_structure": "a guess, made by putting other elements into another crystal's structure, and relaxing or resizing it with learned potentials"}, "ground_state": {"method": "r²SCAN", "program": "dft", "energy_above_hull_meV_per_atom": 3, "magnetic_order": "none"}, "notes_on_the_results": {"notes": ["Every transition is moved up by 0.60 eV, which makes the least direct gap 3.01 eV, as in HSE06. That is also its band gap.", "The transition across r²SCAN's least direct gap, at Γ, is weak: its Kane energy 2|p|²/m is 0.14 eV, as a mean over polarisations (0.00 across c and 0.43 along c). Several states lie at each end, and the Kane energy is summed over those at one end. The first transition at that point whose mean Kane energy is 1 eV or more lies 0.61 eV higher.", "Some polarisation reaches 1 per μm at 3.03 eV, and at 3.29 eV all of them do, a spread of 0.26 eV. By axis, it is first reached at 3.29 eV across c and 3.03 eV along c.", "Up to 10 eV, the mean ε₂, smoothed by 0.1 eV, has a peak of 9.5 at 6.8 eV.", "Sunlight (AM1.5G) offers 1.8 mA/cm² above the band gap of 3.01 eV, of which a film 500 nm thick on a mirror, with no reflection at its front, absorbs 1.3. With only the radiative loss of a perfect absorber with that gap, a film's efficiency would be 3.3%.", "Spin–orbit coupling, which is left out, narrows the least direct gap by 0.11 eV, and may move the onsets by as much.", "The remaining notes are on the crystal's structure and ground state.", "The ground state's band edges weren't searched for again with spin–orbit coupling, so its gap with that may be too wide."]}, "run_times": {"this_property": ["HSE06 single point with band energies (54 atoms, 3 k-points, bands at 4 k-points): 85 s on 32 vCPUs (Intel Xeon).", "r²SCAN single point with independent-particle optics (54 atoms, 3×3×3 k-mesh, 552 bands, k·p interpolation between the k-points): 3.6 min on 16 vCPUs (Intel Xeon).", "r²SCAN single point with independent-particle optics (54 atoms, 3×3×3 k-mesh, 1 k-point for the optics, 162 empty bands): 76 s on 16 vCPUs (Intel Xeon).", "Together these used 2.1 vCPU-hours."]}}